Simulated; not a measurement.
{"step": "Ti(C6H6)* → Ti(cyclo[CCHCHCHCHCH])* + H*", "abbreviations": {"C6H6": "benzene, C6H6"}, "face": "Ti₅Si₃(0001)", "about": "Part of a network of reactions for the thermal atomic layer deposition of Ti5Si3 on itself. The slab was cut from the crystal at rev-vdW-DF2's lattice (a = 7.444, c = 5.105 Å), and is 7.7 Å thick, with its lowest 53% of atoms held and Si and Ti outermost. In rev-vdW-DF2 it had the lowest surface energy of 13 endings of 3 low-index faces that aren't polar, each in its smallest cell, at chemical potentials midway between those of the film's equilibria with its two neighbouring solids. It's a magnet in rev-vdW-DF2, with up to 0.3 μB on an atom, and the learned potentials that proposed its structures take no spin. In rev-vdW-DF2's tests of this slab with Cl, CO and an adatom, a finer k-mesh than the energies' moved an energy of adsorption by up to 0.005 eV (0.2%), and more held layers by 0.08 eV (3.8%), where the percentages are of those energies' mean size. The moments lie in the slab's held underside, and the calculated crystal has none. They vary by a few μB a cell with the method and the k-mesh, at little cost in energy. r²SCAN+rVV10 would make the clean slab a stronger magnet, and 10 meV an atom lower than without spin, but that state isn't used.", "method": "Plane-wave PAW DFT in our DFT code. rev-vdW-DF2 made the structures and vibrations, from starts that learned potentials proposed, and r²SCAN+rVV10, optB88-vdW and RPBE are single points on those structures. optB88-vdW is close kin to rev-vdW-DF2, so their agreement shows little, and RPBE has no dispersion, so it binds large fragments too weakly. A star marks what is adsorbed. Each fragment is alone in its cell on a clean face, where a film that grows is crowded and rough. Energies are electronic, with no zero-point energy unless they say so. The slab is Ti54Si36, with its lowest 48 atoms held, in a cell of 1.44 nm² by 25 Å, with a dipole correction. Its k-mesh is 2×2 shifted for structures and 3×3 shifted for energies, which are extrapolated from a Gaussian smearing of 0.2 eV. Each energy had a search for lower electronic states. rev-vdW-DF2's also tested for a magnet, and the other methods have spin only where it found one. Wavenumbers are with the slab held still, so by the reduced mass the stretch of a bond to one of its atoms is too low, by up to about half where that atom is much the lighter. Reactants and products are each at their lowest found, and apart, from runs that aren't among those timed here. Atoms count as bonded within 1.22 times the sum of their covalent radii plus 0.1 Å, and hollows of different stacking aren't told apart.", "search": "The learned potential PET-MAD began 18 scans and 40 guesses with the bonds half made, and refined the lowest, which it also tried at 24 other places. Another learned potential climbed from 32 copies of the lowest tops. DFT tried 1 of the lowest paths, and a lower one may exist. Moves between sites and conformers are taken to be faster than the step. One calculator jumped between all these structures, which is the likely cause of any warning on its trajectory's energy.", "known_errors": ["Against 15 barriers of small molecules on Ru, Rh, Ir and NiAl, derived from measurements (three are those of functionals that match molecular beams, one of them RPBE), the mean absolute error was 0.41 eV (46% of the mean size) in rev-vdW-DF2, 0.50 (55%) in r²SCAN+rVV10, 0.35 (39%) in optB88-vdW and 0.16 (18%) in RPBE. On average rev-vdW-DF2 put the 7 from the gas 0.56 eV (77%) too low, the 5 splittings on the surface 0.29 eV (31%) too low and the 3 recombinations 0.28 eV (22%) too high. In rev-vdW-DF2, 29 differences between them of over 0.2 eV (0.87 on average) were 58% off, and 86% had the right sign. So rev-vdW-DF2 missed our pass mark (0.2 eV and 25%, with differences under 50% off and 85% right in sign). RPBE met it. Trends between faces are barely tested. No measured case had a halogen, a precursor or a large ligand, or was on Mo or a silicide.", "In all 26 whole reactions that were checked against tabulated enthalpies (of metal halides, carbonyls and RuO₄), all four methods put the way from the gaseous precursor to the film too far uphill, by a mean 1.6 to 1.9 eV a molecule (47% to 57% of the mean size). Their spread doesn't show this error, and how it's shared among the steps is unknown.", "A random 162 steps were searched again on PET-MAD alone, about three times as hard and from another seed. In rev-vdW-DF2 its top was over 0.1 eV lower (about 14% of a typical barrier) in 24, and that much higher in 11. Only 10 of the lower ones were converged saddles that lead to the products, and those were at most 0.5 eV lower.", "As a test of the program alone, VASP made r²SCAN+rVV10 single points on the same structures for 1099 steps of smaller fragments without spin. Its barriers differed from our DFT code's by a mean 0.004 eV (0.6% of their mean size), and by at most 0.03."], "outcome": "The top is a saddle that was converged on DFT's forces, with a negative curvature along its mode. DFT relaxations from its two sides gave the structures before and after it. Those could stop at 0.05 eV/Å, so either may be a shelf and no true minimum.", "top_above_the_reactants_eV": {"rev-vdW-DF2": 0.76, "r²SCAN+rVV10": 0.82, "optB88-vdW": 0.79, "RPBE": 0.56, "range": "0.26 eV, 35% of their mean size (0.06 eV without RPBE)"}, "reaction_energy_eV": {"rev-vdW-DF2": -0.8, "r²SCAN+rVV10": -0.77, "optB88-vdW": -0.66, "RPBE": -0.41, "range": "0.39 eV, 59% of their mean size (0.14 eV without RPBE)", "signs": "agree"}, "rates": {"about": "By transition-state theory, at kT/h over the highest in free energy of the top and the two sides, with no tunnelling, diffusion or count of equivalent paths. Where two fragments meet, a constant is per site, and is to be multiplied by both coverages. The adsorbate's atoms vibrate harmonically on a rigid slab, with imaginary modes and those under 50 cm⁻¹ raised to that, which understates the entropy of what is loosely bound.", "°C": [200, 300, 400], "forward": {"rev-vdW-DF2_zero_point_change_to_the_top_eV": -0.09, "rev-vdW-DF2_prefactor_over_the_top_at_300_°C_per_s": "1.9e+13", "log10_rate_constant_per_s": {"rev-vdW-DF2": [6.0, 7.3, 8.3], "r²SCAN+rVV10": [5.4, 6.8, 7.8], "optB88-vdW": [5.7, 7.1, 8.0], "RPBE": [8.2, 9.1, 9.8], "range": [2.8, 2.3, 2.0], "range_without_RPBE": [0.6, 0.5, 0.5]}}, "backward": {"rev-vdW-DF2_zero_point_change_to_the_top_eV": 0.03, "rev-vdW-DF2_prefactor_over_the_top_at_300_°C_per_s": "5.5e+13", "log10_rate_constant_per_s": {"rev-vdW-DF2": [-3.3, -0.2, 1.9], "r²SCAN+rVV10": [-3.5, -0.4, 1.7], "optB88-vdW": [-2.0, 0.8, 2.7], "RPBE": [3.1, 5.0, 6.4], "range": [6.6, 5.4, 4.7], "range_without_RPBE": [1.5, 1.2, 1.0]}}}, "in_rev-vdW-DF2": {"apart": {"Ti(C6H6)*": "Ti to 3 Si and 3 Ti; C to 1 Ti (×2); C to 2 Ti", "Ti(cyclo[CCHCHCHCHCH])*": "Ti to 3 Si and 4 Ti; C to 1 Si and 1 Ti; C to 1 Ti (×4); C to 3 Ti; H to 1 Ti", "H*": "H to 3 Ti"}, "along_the_path": {"before": {"eV_against_the_top_on_the_structures_mesh": -0.74, "parting_C4–H5_Å": 1.09, "bonded": "Ti to 3 Si and 4 Ti"}, "top": {"eV_against_the_top_on_the_structures_mesh": 0.0, "parting_C4–H5_Å": 1.55, "bonded": "Ti to 3 Si and 4 Ti; C to 1 Ti; H to 1 Ti"}, "after": {"eV_against_the_top_on_the_structures_mesh": -1.1, "parting_C4–H5_Å": 2.86, "bonded": "Ti to 3 Si and 4 Ti; C to 1 Ti; H to 3 Ti"}}, "at_the_top": {"bonds_to_the_slab_Å": {"Ti1–Si(s)": [2.63, 2.65, 2.73], "Ti1–Ti(s)": [2.67, 2.98, 3.32, 3.41], "C4–Ti(s)": [2.2], "H5–Ti(s)": [1.87]}, "own_bonds_Å": {"Ti1–C2": 2.39, "Ti1–C4": 2.24, "C2–C4": 1.44, "Ti1–C6": 2.36, "C4–C6": 1.44, "Ti1–C8": 2.41, "C6–C8": 1.4, "Ti1–C10": 2.33, "C8–C10": 1.42, "Ti1–C12": 2.4, "C2–C12": 1.41, "C10–C12": 1.42}, "bader_charge_e": "not given, as its basins were doubtful", "work_function_eV": {"clean": 4.54, "with_it": 4.06}, "d_band_centre_of_the_bonded_atoms_when_clean_eV": 1.02, "moment_of_the_cell_μB": {"clean": 2.07, "with_it": 3.25}, "largest_move_of_a_slab_atom_Å": 0.26, "wavenumbers_cm-1": "1220i 72 93 104 144 169 205 304 309 340 413 449 584 590 626 650 734 801 828 865 902 934 979 983 1031 1123 1133 1244 1322 1372 1393 1432 1443 1472 3040 3063 3090 3094 3117", "structure_Å": "Ti1 0.00 0.00 1.36; C2 0.48 -2.00 2.58; H3 1.15 -2.83 2.33; C4 -0.85 -1.96 2.03; H5 -1.68 -3.07 1.34; C6 -1.75 -0.99 2.61; H7 -2.81 -1.02 2.35; C8 -1.27 0.06 3.40; H9 -1.95 0.84 3.74; C10 0.12 0.16 3.68; H11 0.51 1.02 4.22; C12 0.98 -0.92 3.34; H13 2.04 -0.88 3.61; Ti(s) 0.16 0.24 -1.30; Ti(s) -2.06 2.10 -0.19; Ti(s) 2.79 1.15 -0.22; Ti(s) -0.54 -2.57 -0.06; Si(s) -2.07 -0.50 -0.23; Si(s) 0.44 2.43 0.20; Si(s) 1.90 -1.21 0.01"}}, "doubts": ["Some of these results are doubtful; see the notes after them."], "notes_on_the_results": {"doubts": ["Ti(C6H6)* has no spin in r²SCAN+rVV10, which would make the slab a stronger magnet. Its energy includes rev-vdW-DF2's change with spin less the clean slab's, of -0.04 eV.", "Ti(C6H6)* had the program's warning on its electronic state: unconfirmed state.", "Ti(cyclo[CCHCHCHCHCH])* has no spin in r²SCAN+rVV10, which would make the slab a stronger magnet. Its energy includes rev-vdW-DF2's change with spin less the clean slab's, of -0.06 eV.", "Ti(cyclo[CCHCHCHCHCH])* had the program's warning on its electronic state: unconfirmed state.", "H* has no spin in r²SCAN+rVV10, which would make the slab a stronger magnet. Its energy includes rev-vdW-DF2's change with spin less the clean slab's, of -0.03 eV.", "H* had the program's warning on its electronic state: changed order, unconfirmed state.", "The top has no spin in r²SCAN+rVV10, which would make the slab a stronger magnet. Its energy includes rev-vdW-DF2's change with spin less the clean slab's, of -0.03 eV.", "The top had the program's warning on its electronic state: unconfirmed state."]}, "run_times": ["a search for a fragment's poses with the learned potential PET-MAD (103 atoms): 855 s on 16 vCPUs (AMD EPYC).", "a search for a step's saddles with the learned potential PET-MAD (103 atoms): 1,188 s on 16 vCPUs (AMD EPYC).", "rev-vdW-DF2 search for a saddle and its ends in our DFT code, with the learned potential PET-MAD choosing the steps (103 atoms): 6,786 s on 16 vCPUs (Intel Xeon).", "rev-vdW-DF2 relaxation of a slab in our DFT code (90 atoms): 360 s on 16 vCPUs (AMD EPYC).", "rev-vdW-DF2 single point on a slab in our DFT code, with a search for lower electronic states, 4 runs (90 to 103 atoms): 38 to 9,352 s each on 16 vCPUs (AMD EPYC, Intel Xeon).", "r²SCAN+rVV10 single point on a slab in our DFT code, with a search for lower electronic states, 2 runs (90 to 103 atoms): 334 to 536 s each on 16 vCPUs (Intel Xeon).", "optB88-vdW single point on a slab in our DFT code, with a search for lower electronic states (90 atoms): 889 s on 16 vCPUs (AMD EPYC).", "RPBE single point on a slab in our DFT code, with a search for lower electronic states (90 atoms): 1,175 s on 16 vCPUs (AMD EPYC).", "searches for saddles and their ends with a learned potential, and not DFT (103 atoms): 8 s on one shared H100.", "rev-vdW-DF2 single point on a slab in our DFT code, with a search for lower electronic states (103 atoms): 769 s on 32 vCPUs (AMD EPYC).", "optB88-vdW single point on a slab in our DFT code, with a search for lower electronic states (103 atoms): 435 s on 32 vCPUs (AMD EPYC).", "RPBE single point on a slab in our DFT code, with a search for lower electronic states (103 atoms): 689 s on 32 vCPUs (AMD EPYC).", "rev-vdW-DF2 force constants of an adsorbate by finite differences in our DFT code, 3 runs (103 atoms): 1,028 to 1,816 s each on 16 vCPUs (AMD EPYC, Intel Xeon)."]}